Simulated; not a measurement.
{"formula": "KMnScF6", "space_group": "P-31c", "property": "refractive index and optical absorption", "method": {"name": "r²SCAN+U by independent particles, moved to HSE06's gap, without excitons, local fields, phonons or spin–orbit coupling", "program": "dft", "known_error": "We have no test on magnets, and in our tests on 54 other crystals with direct gaps over 1.2 eV, it missed the refractive index measured below the gap by 3% on average."}, "notes": ["In a magnet one shift for all transitions is crude, and those within an ion's own shell, which colour many such crystals, are missing.", "The onsets share the error of HSE06's gap. We have no test on such salts of divalent manganese, and in our tests on ten ionic halides without moments, to which it gave 4 to 6 eV, HSE06 was 1.1 to 2.6 eV narrower than the measured band gap.", "The remaining notes are on the crystal's structure and ground state.", "In our tests on five chlorides and bromides, the gap in r²SCAN with a U was up to 1.5 eV too narrow. We have tested no fluoride, whose gap may be several eV too narrow.", "r²SCAN+U can choose the wrong magnetic order, or give one to a crystal that really has none."], "caution": "The crystal's structure or ground state is in some doubt; see the notes after the results.", "structure": {"cell": {"a": 5.599, "c": 11}, "sites": [["K", "2b", 0, 0, 0], ["Mn", "2c", "1/3", "2/3", 0.25], ["Sc", "2d", "2/3", "1/3", 0.25], ["F", "12i", 0.0136, 0.3841, 0.6496]], "relaxed_in": "r²SCAN+U (U = 1.7 eV on Mn)", "starting_structure": "a calculated one from the Alexandria database"}, "values": {"refractive_index_at_long_wavelengths": 1.42, "electronic_permittivity": 2.02, "refractive_index_at_589_nm": 1.43, "refractive_index_at_589_nm_by_polarisation": {"across c": 1.44, "along c": 1.41}, "birefringence_at_long_wavelengths": 0.024, "birefringence_at_589_nm": 0.025, "abbe_number": 75, "onset_of_direct_absorption_at_1_per_μm_eV": 6.03, "onset_above_band_gap_eV": 0.32, "onset_of_direct_absorption_at_10_per_μm_eV": 9.19, "direct_absorption_at_589_nm_per_μm": 0, "efficiency_of_an_ideal_solar_cell_0.5_μm_thick_by_direct_absorption_percent": 0.0}, "ground_state": {"method": "r²SCAN+U", "program": "dft", "energy_above_hull_meV_per_atom": 37, "magnetic_order": "ferromagnetic", "kind_of_order_is_decided_in_this_method": false}, "notes_on_the_results": {"notes": ["Every transition is moved up by 1.17 eV, which makes the least direct gap 5.71 eV, as in HSE06. That is also its band gap.", "The transition across r²SCAN+U's least direct gap, at Γ, is weak: its Kane energy 2|p|²/m is 0.06 eV, as a mean over polarisations (0.09 across c and 0.00 along c). That is summed over the 4 transitions within about 0.03 eV of the lowest. No transition at that point up to 3.0 eV higher has a mean Kane energy of 1 eV.", "Direct absorption that is under 1 per μm, but can still matter in a thick piece, begins at the least direct gap of 5.71 eV.", "Some polarisation reaches 1 per μm at 6.01 eV, and at 6.20 eV all of them do, a spread of 0.19 eV. By axis, it is first reached at 6.01 eV across c and 6.20 eV along c.", "Up to 13 eV, the mean ε₂, smoothed by 0.1 eV, has peaks of 0.20 at 6.2 eV, 0.19 at 8.3 eV, 2.5 at 9.6 eV and 3.1 at 11.6 eV.", "The remaining notes are on the crystal's structure and ground state.", "The magnetic order is undecided, since the lowest states are too close to rank with confidence.", "The gap depends on the order: in r²SCAN+U and on the same k-points, another state, with opposed spins and no net moment, has a gap that is 0.15 eV wider."]}, "run_times": {"this_property": ["HSE06 single point (18 atoms, 32 k-points, spin-polarised): 41 s on 16 vCPUs (Intel Xeon).", "r²SCAN+U single point with independent-particle optics (18 atoms, 196 k-points, 163 bands, k·p interpolation between the k-points, spin-polarised): 1.8 min on 16 vCPUs (Intel Xeon).", "r²SCAN+U single point with independent-particle optics (18 atoms, 196 k-points, 1 k-point for the optics, 58 empty bands, spin-polarised): 17 s on 16 vCPUs (AMD EPYC).", "Together these used 43 vCPU-minutes."]}}